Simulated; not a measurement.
{"formula": "Cr2FeC", "space_group": "Pnma", "property": "relaxed structure and formation energy", "method": {"name": "r²SCAN", "program": "dft", "known_error": "On magnetic metals in our tests, it missed measured formation enthalpies by 0.08 eV per atom and volumes by 2% on average. Its competing phases and elements may have used any of our builds. Put on one zero, their energies agreed within 0.13 meV per atom in nine of ten, but about one magnetic run in fifty ended in another state."}, "notes": ["A learned potential took the relaxation's first steps, and DFT finished it. No distortion of lower symmetry was looked for, except any that an order of spins or orbitals brings, so the crystal may be unstable against one.", "The hull is built from a list of measured and predicted phases of these elements, in the same method. Most of those were relaxed by a learned potential and then loosely by DFT, which in a few left the potential's cell as it was.", "In our tests the cohesive energies of 22 transition metals missed by 0.4 eV per atom on average, and a compound carries its elements' errors in proportion.", "The states at the Fermi level are averaged over about 0.1 eV.", "r²SCAN puts the magnetic metals Cr, Fe and Co too low in energy beside many of their compounds, so one that has been made can seem unstable, most of all where that element is among its competing phases. In our tests, the formation energies of CoSb, Co₂P, Zr₂Co, HfCo₂, FeGe, FeSi and Cr₃Si lay about 0.1 to 0.2 eV per atom above measured ones, but those of Pt's alloys with Cr or Fe (CrPt₃, FePt, FePt₃ and Fe₃Pt) lay about as far below.", "r²SCAN can give a metal moments that are too large, or that the real one lacks, and can choose the wrong order."], "caution": "Some of these results are doubtful; see the notes after them.", "values": {"formation_energy_eV_per_atom": 0.129, "energy_above_hull_meV_per_atom": 131, "cohesive_energy_eV_per_atom": 4.68, "band_gap_eV": 0.0, "states_at_fermi_level_per_eV_per_atom": 0.57, "unenhanced_sommerfeld_coefficient_mJ_per_K2_per_mol_of_atoms": 1.35, "density_g_per_cm3": 7.07, "volume_Å3_per_atom": 10.09, "magnetic_order": "ferrimagnetic", "kind_of_order_is_decided_in_this_method": true, "net_moment_μB_per_formula_unit": 1.43, "dimensions_of_bonding": 3, "is_polar": false, "nearest_neighbours_Å": {"Fe–C": 1.91, "Cr–C": 2.08}, "neighbours": {"Cr": "3 C (1 at 2.08, 1 at 2.13 and 1 at 2.33 Å), 6 Cr at 2.47 to 2.71 Å and 5 Fe at 2.52 to 2.75 Å", "Fe": "2 C at 1.91 and 1.99 Å (146° apart), 10 Cr at 2.52 to 2.75 Å and 2 Fe at 2.70 Å", "C": "2 Fe at 1.91 and 1.99 Å and 6 Cr (2 at 2.08, 2 at 2.13 and 2 at 2.33 Å)"}, "lowest_mixture_of_other_formulas": [{"formula": "Cr3C2", "space_group": "Pnma", "share_of_atoms": 0.625, "formation_energy_eV_per_atom": -0.004, "structure_is_from": "the Materials Project"}, {"formula": "Fe", "share_of_atoms": 0.25}, {"formula": "Cr", "share_of_atoms": 0.125}], "energy_above_that_mixture_meV_per_atom": 131}, "structure": {"cell": {"a": 5.205, "b": 6.686, "c": 4.64}, "sites": [["Cr", "8d", 0.1851, 0.0655, 0.1669], ["Fe", "4c", 0.0387, 0.25, 0.6711], ["C", "4c", 0.372, 0.25, 0.4619]], "relaxed_in": "r²SCAN", "before_relaxation": {"source": "a calculated one, made by putting other elements into a structure from the Materials Project or the Crystallography Open Database and relaxing it with the learned potential PET-OMat", "space_group": "Pnma", "cell": {"a": 5.07, "b": 6.584, "c": 4.515}, "sites": [["Cr", "8d", 0.1831, 0.0672, 0.1537], ["Fe", "4c", 0.0312, 0.25, 0.6557], ["C", "4c", 0.3674, 0.25, 0.4577]]}}, "notes_on_the_results": {"notes": ["Through its 3 C, Cr shares edges with 2 Cr, and corners with 11 Cr (Cr–C–Cr 71 to 138°). That count leaves out Fe.", "The formation energy is relative to antiferromagnetic bcc Cr, ferromagnetic bcc Fe and graphite.", "Another structure of this formula, one from OQMD in space group Pnma too, with much the same sites but 4% smaller in volume, lies 13 meV per atom above the crystal.", "In its magnetic order, a distortion strains the crystal by up to 0.9% and shifts atoms by up to 0.06 Å, which is averaged out in the structure that is given."]}, "run_times": {"relaxation_and_ground_state": ["The learned potential PET-OMat, first guess at the structure, which DFT may not use (16 atoms): 9 s on 4 vCPUs (Intel Xeon).", "r²SCAN single point, 2 runs (16 atoms, spin-polarised): 11 s (72 k-points) and 76 s (560 k-points) on 4 vCPUs.", "r²SCAN relaxation (16 atoms, 240 k-points, spin-polarised, 8 steps): 53 s on 4 vCPUs (AMD EPYC 9R45).", "r²SCAN single point (16 atoms, 300 k-points, light settings): 18 s on 4 vCPUs (AMD EPYC).", "r²SCAN single point, 75 runs (16 atoms, spin-polarised): from 11 s to 2.6 min (both of those: 300 k-points, light settings) on 16 vCPUs (AMD EPYC), summing to 43 min.", "r²SCAN relaxation, 8 runs (16 atoms, spin-polarised): from 24 s (240 k-points, 7 steps) to 1.8 min (240 k-points, 12 steps) on 16 vCPUs (AMD EPYC), summing to 7.1 min.", "r²SCAN single point (16 atoms, 72 k-points, spin-polarised): 2.6 min on 4 vCPUs (AMD EPYC).", "r²SCAN single point with band energies (16 atoms, 560 k-points, bands at 391 k-points, spin-polarised): 57 s on 16 vCPUs (AMD EPYC).", "Together these used 14 vCPU-hours."]}}